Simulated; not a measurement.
{"formula": "H9Si3N", "space_group": "P-1", "property": "refractive index and optical absorption", "method": {"name": "r²SCAN+rVV10 by independent particles, moved to HSE06's gap, without excitons, local fields, phonons or spin–orbit coupling", "program": "dft", "known_error": "In our tests on three crystals of molecules or rare-gas atoms the refractive index was 6 to 9% too high, partly because their relaxed cells are denser than the measured ones."}, "notes": ["The onsets rest on HSE06's gap, which is too narrow in such crystals, and leave out excitons, which lower a real edge and so take back much of that error, or reverse it. In our two tests, that gap lay 0.3 and 0.4 eV above the measured edge of absorption.", "The remaining notes are on the crystal's structure and ground state.", "In a crystal of molecules, the gap in r²SCAN+rVV10 was typically 35 to 45% narrower than by G₀W₀ in our tests."], "values": {"refractive_index_at_long_wavelengths": 1.65, "electronic_permittivity": 2.71, "refractive_index_at_589_nm": 1.67, "refractive_index_at_589_nm_by_polarisation": {"nearly perpendicular to the ab plane": 1.65, "at 5° from b": 1.67, "nearly perpendicular to the bc plane": 1.68}, "birefringence_at_long_wavelengths": 0.026, "birefringence_at_589_nm": 0.027, "abbe_number": 42, "onset_of_direct_absorption_at_1_per_μm_eV": 5.8, "onset_above_band_gap_eV": 0.56, "onset_of_direct_absorption_at_10_per_μm_eV": 7.49, "direct_absorption_at_589_nm_per_μm": 0, "efficiency_of_an_ideal_solar_cell_0.5_μm_thick_by_direct_absorption_percent": 0.0}, "structure": {"cell": {"a": 6.681, "b": 6.782, "c": 7.748, "alpha": 93.28, "beta": 99.69, "gamma": 119.57}, "sites": [["N", "2i", -0.0008, 0.0148, 0.2515], ["H", "2i", 0.1306, 0.6804, 0.7465], ["H", "2i", 0.2241, 0.4211, 0.148], ["H", "2i", 0.1916, 0.7932, 0.4151], ["H", "2i", 0.1823, 0.7955, 0.1047], ["H", "2i", 0.2367, 0.4231, 0.46], ["H", "2i", 0.3102, 0.4221, 0.8103], ["H", "2i", 0.4153, 0.1765, 0.6573], ["H", "2i", 0.4257, 0.1822, 0.9689], ["H", "2i", 0.4464, 0.148, 0.3151], ["Si", "2i", 0.086, 0.3037, 0.28], ["Si", "2i", 0.2107, 0.9346, 0.2719], ["Si", "2i", 0.2976, 0.1969, 0.7985]], "relaxed_in": "r²SCAN+rVV10", "starting_structure": "a measured one from the Crystallography Open Database"}, "ground_state": {"method": "r²SCAN+rVV10", "program": "dft", "energy_above_hull_meV_per_atom": 28, "magnetic_order": "none"}, "notes_on_the_results": {"notes": ["Every transition is moved up by 0.89 eV, which makes the least direct gap 5.65 eV, as in HSE06. The band gap in HSE06 is 5.24 eV, and without phonons nothing is absorbed between the two.", "The transition across r²SCAN+rVV10's least direct gap, at Γ, is weak: its Kane energy 2|p|²/m is 0.27 eV, as a mean over polarisations. The first transition at that point whose mean Kane energy is 1 eV or more lies 1.40 eV higher.", "Some polarisation reaches 1 per μm at 5.67 eV, and at 6.12 eV all of them do, a spread of 0.45 eV. The first polarisation lies at 49° from a and the last at 43° from c, 85° apart.", "Up to 13 eV, the mean ε₂, smoothed by 0.1 eV, has a peak of 6.6 at 9.7 eV.", "The remaining notes are on the crystal's structure and ground state.", "Its volume ends 9% smaller than in the measured structure from which it began. The calculation leaves out thermal and zero-point expansion."]}, "run_times": {"this_property": ["HSE06 single point with band energies (26 atoms, 18 k-points, bands at 7 k-points): 13 s on 16 vCPUs (AMD EPYC).", "r²SCAN+rVV10 single point with independent-particle optics (26 atoms, 60 k-points, 95 bands, k·p interpolation between the k-points): 26 s on 16 vCPUs (AMD EPYC).", "r²SCAN+rVV10 single point with independent-particle optics (26 atoms, 60 k-points, 1 k-point for the optics, 45 empty bands): 13 s on 16 vCPUs (AMD EPYC).", "Together these used 14 vCPU-minutes."]}}